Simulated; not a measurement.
{"material": "amorphous SiO₂/largely crystalline HfO₂ with an oxide layer of 75% Nd and 25% In", "family": "dipole layers between amorphous silica and largely crystalline hafnia", "design": {"dopant": "In", "codopant": "Nd", "share": 75}, "added_cations_1e14_per_cm2": {"In": 1.81, "Nd": 5.44}, "method": "Learned potentials made this structure. NEP89 quenched the two films, and PET-MAD relaxed them, and then, with every mass set to 25 u, melted the middle of the stack at 5000 K, held it at 3200 K for 4.5 ps, cooled it to 1400 K in 9 ps and then to 100 K, and relaxed it. r²SCAN in our DFT code at 500 eV (PAW, Γ point, dipole correction) then relaxed it for up to 12 steps, towards 0.12 eV/Å. Atoms tagged 0 stayed where the potentials put them, and those tagged 2 moved as one body. The undoped stacks' and crystalline oxides' values were calculated beforehand in our DFT code, with the same PAW files. A threshold shift is the vacuum step of a blank, which is the same stack with a layer of HfO₂, less this stack's. The learned potential is poor for open 4f shells, so it melted La in place of Nd, and only the DFT relaxation tells the two apart. There Nd is trivalent, with its 4f electrons held in the core, so their levels are left out of the gap.", "check_against_measurements": "This method missed its check: for six elements, differences between mean shifts were 0.32 V off, where 0.25 was allowed and predicting no change gives 0.44. That supports a large change's direction, and not its size. The other quantities are unchecked. No measured shift was compared for In. No measured shift was compared for Nd.", "limits": "There is no silicon channel, gate metal or fixed charge, and the layer was put at the interface by hand. The potentials have no explicit long-range electrostatics. PET-MAD's energies favour large dipoles more than r²SCAN's do, so it probably exaggerates differences between layers. The slab's free faces can set its gap. The melt's height is fixed by an assumed volume for each oxide, which the added thickness mostly repeats.", "note": "This is one small glass. Its step scatters from glass to glass by 0.6 to 1.2 V, depending on the layer, so only the mean of many is a prediction. A state's shares are as our DFT code divides it among the atoms, and another division would give other shares.", "caution": "Some of these results are doubtful; see the notes after them.", "zero_of_the_shifts": "The blank only adds HfO₂ to HfO₂, which should shift nothing, yet its vacuum step lies 0.26 ± 0.05 V from that of the stack with no layer, for an unknown cause. So the zero of these shifts is unsure by about that much, and those from the blank were mostly more negative than the measured ones.", "threshold_shift_of_all_cells_V": {"mean": -0.506, "standard_error": 0.07, "cells": 128, "mean_from_the_stack_with_no_layer": -0.242}, "r2SCAN": {"vacuum_step_hafnia_less_silica_eV": -0.636, "slab_gap_eV": 2.888, "highest_filled_state_shares": {"O": 0.96, "Si": 0.0, "Hf": 0.04, "Nd": 0.0, "In": 0.0}, "lowest_empty_state_shares": {"O": 0.52, "Si": 0.01, "Hf": 0.07, "Nd": 0.04, "In": 0.36}, "threshold_shift_V": -0.455, "largest_force_left_eV_per_angstrom": 0.062, "dopants": {"In": {"effective_coordination_number": 4.43, "oxygen_bond_angstrom": 2.136, "share_of_its_oxygens_on_Si": 0.0, "share_of_its_oxygens_on_Hf": 0.89}, "Nd": {"effective_coordination_number": 5.53, "oxygen_bond_angstrom": 2.396, "share_of_its_oxygens_on_Si": 0.37, "share_of_its_oxygens_on_Hf": 0.63}}, "Si_O_Si_bridges": 44, "oxygens_on_one_Si": 8, "O_O_bonds": 0}, "structure_from_the_learned_potentials": {"cell_angstrom": [10.5, 10.5, 29.0], "elements": "O O O Si O O Si Si O O O O O O Si O O Si Si O O O Si O O Si Si Si Si O O O Si Si O O O O O O O O O Si O Si O O O O O O Si Si Si O Si O Si O Si O O Si O Si Si O O O O O O O Hf Hf O O O Hf O O O Hf O Hf Hf O O O O Hf O Hf O O Hf O Hf O Hf O O Hf O Hf O O O O O O Hf O O O O Hf Hf Hf O O O O O Hf O Hf O O O Hf Hf Hf O O Hf O Hf O O O O O O Nd O Nd In O Nd Nd O Nd O O Nd O In O O O O O", "tags": "01010100010011000111100111110000001010000111001100110011100000001111001121211112211112222111111121111222212212222111221122211112121121122122112111111111111111111111", "positions_angstrom": [[1.491, 1.993, 8.66], [2.123, 3.891, 10.189], [9.067, 2.102, 5.155], [3.702, 6.775, 14.4], [9.126, 8.83, 7.312], [3.984, 4.285, 17.682], [10.117, 4.784, 8.036], [3.852, 3.66, 6.324], [1.049, 8.034, 7.379], [1.136, 7.388, 12.017], [8.272, 7.332, 5.312], [5.706, 0.946, 7.882], [7.662, 2.075, 9.603], [0.389, 10.115, 8.886], [5.2, 6.271, 6.938], [8.322, 10.027, 5.117], [3.523, 3.583, 7.884], [0.844, 0.911, 9.717], [2.4, 3.939, 11.783], [8.721, 3.534, 11.547], [9.116, 8.4, 12.14], [2.605, 4.09, 5.411], [10.39, 8.672, 8.315], [2.031, 0.598, 10.881], [7.424, 5.744, 10.76], [8.578, 2.018, 10.962], [5.858, 9.722, 10.835], [8.799, 4.972, 10.819], [1.323, 4.971, 5.786], [8.034, 4.657, 5.508], [4.728, 7.453, 5.932], [4.507, 6.543, 8.386], [7.152, 0.854, 8.633], [3.943, 8.838, 6.228], [3.258, 2.536, 12.168], [4.949, 4.838, 6.234], [9.859, 4.756, 9.594], [9.481, 3.463, 7.332], [6.614, 1.457, 5.436], [8.233, 0.871, 7.414], [0.058, 4.29, 5.046], [6.984, 10.179, 9.738], [1.12, 3.812, 12.741], [3.987, 7.909, 9.066], [1.112, 4.947, 7.414], [1.286, 8.006, 5.766], [10.113, 1.513, 10.572], [3.902, 2.016, 9.713], [4.82, 10.1, 5.801], [6.773, 6.34, 7.199], [4.777, 0.296, 14.605], [10.192, 7.774, 9.696], [9.26, 3.594, 5.715], [5.319, 1.043, 6.291], [2.74, 2.925, 9.06], [5.115, 8.561, 10.0], [3.522, 1.307, 11.089], [9.29, 6.03, 7.397], [9.034, 8.709, 5.688], [0.013, 8.662, 5.038], [8.076, 6.075, 6.315], [2.578, 8.879, 5.378], [1.52, 6.485, 5.289], [8.101, 0.973, 5.791], [6.432, 9.178, 12.223], [2.689, 7.005, 11.71], [10.135, 7.527, 11.324], [9.708, 5.947, 11.822], [3.565, 8.89, 7.807], [4.25, 2.17, 5.895], [4.753, 0.33, 11.387], [8.023, 1.174, 12.177], [6.906, 5.397, 23.255], [6.028, 4.23, 19.725], [4.194, 5.634, 23.355], [3.998, 1.831, 19.296], [2.378, 8.755, 18.516], [0.699, 3.693, 19.435], [7.908, 7.595, 14.898], [4.311, 1.731, 23.395], [8.218, 0.282, 23.397], [3.37, 3.421, 20.232], [6.675, 5.385, 17.279], [9.316, 8.616, 19.549], [5.207, 1.715, 17.474], [6.976, 7.324, 22.569], [1.412, 3.59, 21.786], [5.272, 7.347, 23.788], [10.492, 3.514, 23.374], [7.45, 8.97, 18.821], [0.112, 1.689, 17.636], [8.982, 2.285, 16.367], [5.365, 0.301, 19.824], [1.225, 0.058, 18.252], [8.297, 1.27, 21.004], [4.81, 7.129, 19.001], [9.568, 9.105, 23.19], [9.436, 0.646, 15.122], [6.627, 0.086, 18.01], [9.095, 6.557, 18.739], [9.516, 2.223, 19.494], [8.035, 8.082, 23.962], [8.321, 6.207, 21.424], [9.184, 5.134, 22.949], [5.701, 1.981, 21.962], [4.146, 5.245, 19.535], [2.725, 2.141, 22.313], [4.904, 5.421, 21.54], [10.35, 8.95, 17.58], [2.34, 5.047, 22.792], [2.989, 0.023, 23.554], [8.493, 9.038, 21.48], [6.396, 3.903, 21.807], [7.201, 9.831, 16.225], [3.252, 9.205, 21.262], [0.347, 7.498, 20.245], [10.267, 6.794, 23.435], [4.184, 8.961, 23.024], [7.847, 5.02, 18.925], [1.714, 7.912, 16.673], [4.641, 3.682, 23.87], [5.502, 0.042, 23.515], [8.029, 3.321, 22.853], [8.086, 1.439, 18.132], [10.311, 10.425, 19.698], [0.484, 5.743, 19.286], [4.744, 9.645, 17.532], [9.396, 1.826, 22.732], [8.422, 3.703, 20.333], [0.216, 0.376, 23.342], [9.002, 3.824, 17.806], [3.686, 0.561, 16.144], [6.838, 0.141, 21.889], [4.15, 8.933, 19.457], [10.393, 3.372, 15.259], [2.887, 7.374, 23.25], [1.698, 0.245, 21.821], [7.158, 2.62, 15.559], [1.304, 6.852, 22.043], [5.809, 8.795, 21.622], [0.321, 1.891, 21.243], [0.116, 5.178, 21.424], [0.846, 8.821, 22.158], [2.48, 0.626, 19.92], [3.536, 7.738, 15.735], [6.031, 7.542, 16.488], [2.539, 2.072, 15.23], [1.749, 3.568, 16.979], [5.78, 3.61, 16.777], [1.949, 10.005, 16.259], [0.27, 5.64, 14.121], [7.132, 7.09, 12.714], [2.482, 5.705, 14.597], [0.878, 1.72, 13.859], [2.866, 7.526, 10.184], [5.271, 6.362, 14.465], [6.906, 0.455, 13.994], [2.366, 5.97, 20.212], [9.227, 9.022, 15.73], [3.528, 7.626, 12.959], [0.37, 7.722, 15.201], [2.718, 1.573, 17.774], [3.058, 5.42, 11.887], [1.309, 6.026, 17.462]]}, "structure_after_r2SCAN": {"cell_angstrom": [10.5, 10.5, 29.0], "elements": "O O O Si O O Si Si O O O O O O Si O O Si Si O O O Si O O Si Si Si Si O O O Si Si O O O O O O O O O Si O Si O O O O O O Si Si Si O Si O Si O Si O O Si O Si Si O O O O O O O Hf Hf O O O Hf O O O Hf O Hf Hf O O O O Hf O Hf O O Hf O Hf O Hf O O Hf O Hf O O O O O O Hf O O O O Hf Hf Hf O O O O O Hf O Hf O O O Hf Hf Hf O O Hf O Hf O O O O O O Nd O Nd In O Nd Nd O Nd O O Nd O In O O O O O", "tags": "01010100010011000111100111110000001010000111001100110011100000001111001121211112211112222111111121111222212212222111221122211112121121122122112111111111111111111111", "positions_angstrom": [[1.491, 1.993, 8.66], [2.15, 3.928, 10.119], [9.067, 2.102, 5.155], [3.837, 6.762, 14.204], [9.126, 8.83, 7.312], [4.072, 4.315, 17.28], [10.117, 4.784, 8.036], [3.852, 3.66, 6.324], [1.049, 8.034, 7.379], [1.169, 7.227, 11.947], [8.272, 7.332, 5.312], [5.706, 0.946, 7.882], [7.656, 2.123, 9.533], [0.391, 10.112, 8.902], [5.2, 6.271, 6.938], [8.322, 10.027, 5.117], [3.523, 3.583, 7.884], [0.847, 0.92, 9.713], [2.487, 3.996, 11.695], [8.71, 3.556, 11.509], [9.255, 8.496, 12.142], [2.605, 4.09, 5.411], [10.39, 8.672, 8.315], [2.016, 0.638, 10.906], [7.398, 5.761, 10.705], [8.584, 2.061, 10.879], [5.884, 9.704, 10.822], [8.775, 5.0, 10.795], [1.323, 4.971, 5.786], [8.034, 4.657, 5.508], [4.728, 7.453, 5.932], [4.507, 6.543, 8.386], [7.152, 0.854, 8.633], [3.943, 8.838, 6.228], [3.314, 2.585, 12.09], [4.949, 4.838, 6.234], [9.871, 4.791, 9.599], [9.481, 3.463, 7.332], [6.614, 1.457, 5.436], [8.233, 0.871, 7.414], [0.058, 4.29, 5.046], [7.005, 10.173, 9.72], [1.166, 3.918, 12.586], [4.007, 7.919, 9.053], [1.112, 4.947, 7.414], [1.286, 8.006, 5.766], [10.131, 1.576, 10.536], [3.895, 1.974, 9.665], [4.82, 10.1, 5.801], [6.773, 6.34, 7.199], [4.83, 0.466, 14.239], [10.19, 7.759, 9.679], [9.26, 3.594, 5.715], [5.319, 1.043, 6.291], [2.745, 2.913, 9.042], [5.155, 8.531, 9.985], [3.547, 1.305, 11.068], [9.29, 6.03, 7.397], [9.034, 8.709, 5.688], [0.013, 8.662, 5.038], [8.076, 6.075, 6.315], [2.578, 8.879, 5.378], [1.52, 6.485, 5.289], [8.101, 0.973, 5.791], [6.484, 9.181, 12.204], [2.744, 6.995, 11.619], [10.173, 7.538, 11.311], [9.609, 6.002, 11.844], [3.565, 8.89, 7.807], [4.25, 2.17, 5.895], [4.757, 0.301, 11.321], [8.009, 1.143, 12.002], [7.02, 5.376, 22.84], [6.101, 4.152, 19.307], [4.307, 5.613, 22.94], [4.172, 1.858, 18.954], [2.511, 8.757, 18.175], [0.814, 3.69, 18.986], [8.127, 7.404, 14.759], [4.424, 1.71, 22.979], [8.331, 0.262, 22.982], [3.469, 3.439, 19.846], [6.765, 5.415, 16.95], [9.454, 8.604, 19.148], [5.368, 1.735, 17.13], [7.089, 7.304, 22.154], [1.525, 3.569, 21.371], [5.386, 7.326, 23.373], [10.605, 3.494, 22.959], [7.566, 8.919, 18.388], [0.257, 1.712, 17.271], [9.11, 2.314, 16.032], [5.558, 0.284, 19.446], [1.376, 0.085, 17.902], [8.416, 1.246, 20.586], [4.968, 7.13, 18.608], [9.682, 9.084, 22.775], [9.554, 0.7, 14.767], [6.76, 0.07, 17.64], [9.207, 6.548, 18.333], [9.61, 2.239, 19.115], [8.148, 8.062, 23.546], [8.434, 6.186, 21.009], [9.298, 5.113, 22.534], [5.815, 1.96, 21.546], [4.248, 5.25, 19.134], [2.838, 2.12, 21.898], [5.018, 5.4, 21.125], [10.48, 8.967, 17.222], [2.453, 5.026, 22.377], [3.102, 0.002, 23.139], [8.607, 9.017, 21.065], [6.509, 3.882, 21.392], [7.321, 9.783, 15.821], [3.36, 9.181, 20.858], [0.459, 7.482, 19.829], [10.381, 6.773, 23.02], [4.297, 8.94, 22.609], [7.93, 5.046, 18.581], [1.86, 7.913, 16.368], [4.755, 3.661, 23.454], [5.615, 0.021, 23.1], [8.142, 3.3, 22.438], [8.255, 1.372, 17.738], [10.506, 10.389, 19.366], [0.574, 5.725, 18.874], [4.894, 9.649, 17.161], [9.509, 1.805, 22.316], [8.491, 3.694, 19.967], [0.33, 0.356, 22.927], [9.044, 3.817, 17.472], [3.775, 0.607, 15.803], [6.951, 0.12, 21.474], [4.302, 8.934, 19.083], [10.493, 3.463, 15.005], [3.001, 7.354, 22.835], [1.811, 0.224, 21.406], [7.281, 2.637, 15.206], [1.417, 6.831, 21.628], [5.922, 8.774, 21.206], [0.425, 1.899, 20.824], [0.228, 5.151, 20.999], [0.959, 8.8, 21.742], [2.674, 0.631, 19.551], [3.735, 7.709, 15.547], [6.163, 7.554, 16.243], [2.583, 2.085, 14.935], [1.866, 3.545, 16.659], [5.882, 3.646, 16.405], [2.095, 10.001, 15.934], [0.354, 5.673, 14.015], [7.25, 7.12, 12.643], [2.62, 5.698, 14.396], [0.9, 1.793, 13.579], [2.837, 7.586, 10.117], [5.42, 6.381, 14.194], [6.982, 0.554, 13.844], [2.471, 5.968, 19.771], [9.375, 9.014, 15.353], [3.58, 7.676, 12.822], [0.567, 7.816, 14.85], [2.88, 1.606, 17.443], [3.232, 5.436, 11.742], [1.357, 5.991, 17.022]]}, "notes_on_the_results": {"known_limit": "Where our DFT code holds a lanthanide's 4f shell in the core, it uses pslibrary's PAW files with an added f projector. That projector was set by agreement with VASP, so a repeat in VASP isn't wholly independent. "}, "run_times": ["melt and quench of 2 cells with the learned potential PET-MAD, 64 runs (164 atoms): 2,383 to 6,488 s each on 4 vCPUs (AMD EPYC, Intel Xeon).", "r²SCAN relaxation in our DFT code, 128 runs (164 atoms): 178 to 1,226 s each on 16 vCPUs (AMD EPYC, Intel Xeon).", "HSE06 single point in our DFT code, 4 runs (164 atoms): 500 to 1,017 s each on 16 vCPUs (AMD EPYC, Intel Xeon)."]}